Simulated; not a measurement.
{"formula": "PtO2", "space_group": "Pa-3", "property": "dielectric response", "method": {"name": "r²SCAN perturbation theory, at 0 K", "program": "dft", "known_error": "In our tests against measurements, in r²SCAN, electronic permittivities were typically 5% off (81 crystals)."}, "notes": ["The remaining notes are on the crystal's structure and ground state.", "A real form can lie above another if it is made at high pressure or temperature. DFT can also misrank two forms, as r²SCAN puts rutile above anatase, and hcp Co above bcc."], "caution": "Some of these results are doubtful; see the notes after them.", "values": {"static_permittivity": null, "electronic_permittivity": null, "ionic_permittivity": null, "refractive_index": null, "principal_refractive_indices": null, "birefringence": null, "reflectance_below_the_gap": null, "electronic_polarisability_Å3_per_formula_unit": null, "static_permittivity_tensor": null, "electronic_permittivity_tensor": null, "born_charges_e": null, "infrared_active_frequencies_cm-1": null, "permittivity_that_each_adds": null, "other_optical_frequencies_cm-1": null, "highest_polar_longitudinal_frequency_cm-1": null}, "structure": {"cell": {"a": 4.919}, "sites": [["Pt", "4a", 0, 0, 0], ["O", "8c", 0.3443, 0.3443, 0.3443]], "relaxed_in": "r²SCAN", "starting_structure": "a calculated one from the Materials Project"}, "ground_state": {"method": "r²SCAN", "program": "dft", "energy_above_hull_meV_per_atom": 54, "magnetic_order": "none"}, "notes_on_the_results": {"notes": ["The k-mesh may be coarse for the vibrations. It wasn't refined further, since a small error in their forces would change the static permittivity by under 4%.", "The numbers that follow are only as calculated, and are too unsure to count as results. In r²SCAN the gap is only 0.08 eV, under our limit of 0.1 eV, below which the response to a field may not be converged.", "Electronic permittivity ε∞, with the ions held: 14.90. Well below the gap and above the vibrations, the mean gives a refractive index of 3.860. The least direct gap is only 0.49 eV in r²SCAN, whose gaps are usually too narrow, so the electronic permittivity and the figures that grow with it may be too large. In our tests r²SCAN's ε∞ was 7% above measurement in GaAs, but 29% in Cu₂O, whose band edge has d states.", "Born charges in e, as means over directions: Pt +2.63 (principal values +0.27, +3.81 and +3.81), O −1.32 (principal values −1.56, −1.56 and −0.83).", "Static permittivity, with the ions free and the cell held: 24.6. Of the 9.68 that the ions add to the mean permittivity, 8.11 comes from the vibration at 94 cm⁻¹ (kinetic energy 92% O). The polar vibrations' mean frequency, weighted by what each adds and taken over inverse squares, is 101 cm⁻¹.", "Optical vibrations at Γ, without the longitudinal shift, in cm⁻¹: 94* (×3), 192 (×2), 193* (×3), 214, 235, 238, 256* (×3), 298 (×3), 629 (×2), 643 (×3), 673 (×3), 673* (×3), 702 (×2), 703* (×3). Those marked * are infrared-active. The lowest optical vibration's kinetic energy is 92% O, and the highest one's 95% O. With the field that a long polar wave brings, the highest frequency in any direction is 716 cm⁻¹.", "Spin–orbit coupling closes the gap in r²SCAN, so these values, which leave it out, may be far off.", "The remaining notes are on the crystal's structure and ground state.", "The crystal lies 54 meV per atom above another structure of this formula, a measured one (COD 1530633) in space group Pnnm.", "In r²SCAN, a gap as narrow as this crystal's is often half the real one, or less.", "Spin–orbit coupling takes the ground state's density of states at the Fermi level from 0.00 to 0.08 per eV per atom."]}, "run_times": {"this_property": ["r²SCAN DFPT Γ-point phonons, permittivity and Born charges with their ground state (12 atoms, 432 k-points, further k-points of its own for the field's response): 68 s on 16 vCPUs (AMD EPYC)."]}}